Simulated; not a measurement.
{"series": "A molecule breaks one of a surface atom's bonds (the etchant: HF; the surface: α-cristobalite SiO₂(101) with 4.9 single silanols per nm²; the site: 1; the bond: to *O (a back bond); the atom's end groups: (NH₂); the atom's bonds to the solid: 3)", "what_changes": "the proton's relay", "about": "These values are gathered from the members' own records, and the series may have further members that aren't given here. A pair of members is compared in the methods that have both. The methods disagree on it if two put it in opposite orders, each by more than any stated margin, and it's otherwise too close to tell if one is within that margin. Signs are counted likewise. A percentage is null where the mean size is within the margin. Agreement between methods doesn't show that they're right.", "quantities": [{"quantity": "the barrier from the lowest earlier minimum on the surface to the saddle, in eV"}, {"quantity": "the largest rise on the whole way from the reactants to the products, any desorption included, in eV"}, {"quantity": "the saddle's energy from the gas, in eV"}, {"quantity": "the adsorption energy, in eV", "methods_and_checks": ["Plane-wave PAW DFT on slabs in VASP 6.6.1, with no zero-point terms. A learned potential proposed the structures, r²SCAN+rVV10 converged them, and any other method is a single point on those. Where 17 saddles from the same search were set against experiments, mostly for small molecules on silicon and metals, r²SCAN+rVV10's energy from the gas was off by 0.38 eV on average (70% of their mean size), and too low in 16. Against seven measured activation energies of eliminations from silanes, halodisilanes and germanes in the gas, r²SCAN+rVV10 with zero-point terms was off by 0.18 eV on average (8%), and missed our mark on the changes between like reactions (0.28 eV off, or about 100% of their mean size). On those molecules ωB97M-V (7%) and CCSD(T) (5%) met our marks. The highest step of one atom's removal didn't predict the measured activation energies of eight whole etches of Si and SiO₂, and missed our mark. Three of those, all by halogens or their atoms, had a stage for which no path to a stable product was found, and the other five were off by 0.8 eV on average (about 80%). These checks, and any counts of repeated searches, are from calculations in our DFT code, another code. The quickest 26 of 28 steps that were searched afresh in both codes had the same sort of outcome, though in one a search found only a part of the path. Their r²SCAN+rVV10 barriers and other energies differed by a mean 0.018 eV (under 2%), and by at most 0.05 eV but for two reaction energies (0.13 and 0.28 eV), whose searches probably found different products. The other 2 weren't compared. RPBE has no dispersion term, so can put a state that dispersion binds, as it does a large adsorbed molecule, far too high. The methods' agreement is therefore also counted without it. A value “on a cluster” is a hybrid's on the slab, corrected to the named method on a cluster that is cut from it, and so isn't independent of that hybrid's."], "members": [{"member": "H₂O", "note": "Its own record lists a doubt. In its adsorbed complex a proton is shared or has passed to a base.", "r²SCAN+rVV10": -1.65, "CCSD(T) on a cluster": -1.41, "HSE06-D3(BJ)": -1.55, "rev-vdW-DF2": -1.53, "RPBE": -0.99, "ωB97M-V on a cluster": -1.47}, {"member": "none", "note": "Its own record lists a doubt.", "r²SCAN+rVV10": -0.87, "CCSD(T) on a cluster": -0.68, "HSE06-D3(BJ)": -0.81, "rev-vdW-DF2": -0.81, "RPBE": -0.58, "ωB97M-V on a cluster": -0.73}], "agreement": {"margin": 0.03, "all methods but CCSD(T) on a cluster and RPBE and ωB97M-V on a cluster": {"on_each_member's_sign": {"agree": 2, "disagree": 0}, "on_each_pair's_order": {"agree": 1, "disagree": 0}}, "all methods": {"on_each_member's_sign": {"agree": 2, "disagree": 0}, "on_each_pair's_order": {"agree": 1, "disagree": 0}}, "HSE06-D3(BJ) against r²SCAN+rVV10": {"on_each_member's_sign": {"agree": 2, "disagree": 0}, "on_each_pair's_order": {"agree": 1, "disagree": 0}, "mean_difference": 0.08, "mean_absolute_difference_as_percent_of_the_mean_size": 6.3, "mean_absolute_difference_in_changes_between_members_as_percent_of_their_mean_size": 5.1}, "rev-vdW-DF2 against r²SCAN+rVV10": {"on_each_member's_sign": {"agree": 2, "disagree": 0}, "on_each_pair's_order": {"agree": 1, "disagree": 0}, "mean_difference": 0.09, "mean_absolute_difference_as_percent_of_the_mean_size": 7.1, "mean_absolute_difference_in_changes_between_members_as_percent_of_their_mean_size": 7.7}, "CCSD(T) on a cluster against r²SCAN+rVV10": {"on_each_member's_sign": {"agree": 2, "disagree": 0}, "on_each_pair's_order": {"agree": 1, "disagree": 0}, "mean_difference": 0.215, "mean_absolute_difference_as_percent_of_the_mean_size": 17.1, "mean_absolute_difference_in_changes_between_members_as_percent_of_their_mean_size": 6.4}, "RPBE against r²SCAN+rVV10": {"on_each_member's_sign": {"agree": 2, "disagree": 0}, "on_each_pair's_order": {"agree": 1, "disagree": 0}, "mean_difference": 0.475, "mean_absolute_difference_as_percent_of_the_mean_size": 37.7, "mean_absolute_difference_in_changes_between_members_as_percent_of_their_mean_size": 47.4}, "ωB97M-V on a cluster against r²SCAN+rVV10": {"on_each_member's_sign": {"agree": 2, "disagree": 0}, "on_each_pair's_order": {"agree": 1, "disagree": 0}, "mean_difference": 0.16, "mean_absolute_difference_as_percent_of_the_mean_size": 12.7, "mean_absolute_difference_in_changes_between_members_as_percent_of_their_mean_size": 5.1}}}, {"quantity": "the reaction energy, in eV", "methods_and_checks": ["Plane-wave PAW DFT on slabs in VASP 6.6.1, with no zero-point terms. A learned potential proposed the structures, r²SCAN+rVV10 converged them, and any other method is a single point on those. Where 17 saddles from the same search were set against experiments, mostly for small molecules on silicon and metals, r²SCAN+rVV10's energy from the gas was off by 0.38 eV on average (70% of their mean size), and too low in 16. Against seven measured activation energies of eliminations from silanes, halodisilanes and germanes in the gas, r²SCAN+rVV10 with zero-point terms was off by 0.18 eV on average (8%), and missed our mark on the changes between like reactions (0.28 eV off, or about 100% of their mean size). On those molecules ωB97M-V (7%) and CCSD(T) (5%) met our marks. The highest step of one atom's removal didn't predict the measured activation energies of eight whole etches of Si and SiO₂, and missed our mark. Three of those, all by halogens or their atoms, had a stage for which no path to a stable product was found, and the other five were off by 0.8 eV on average (about 80%). These checks, and any counts of repeated searches, are from calculations in our DFT code, another code. The quickest 26 of 28 steps that were searched afresh in both codes had the same sort of outcome, though in one a search found only a part of the path. Their r²SCAN+rVV10 barriers and other energies differed by a mean 0.018 eV (under 2%), and by at most 0.05 eV but for two reaction energies (0.13 and 0.28 eV), whose searches probably found different products. The other 2 weren't compared. RPBE has no dispersion term, so can put a state that dispersion binds, as it does a large adsorbed molecule, far too high. The methods' agreement is therefore also counted without it. A value “on a cluster” is a hybrid's on the slab, corrected to the named method on a cluster that is cut from it, and so isn't independent of that hybrid's. A relay comes back unchanged, so it can't change this energy. Any differences here only show which forms of the surface and the product each case's search found."], "members": [{"member": "H₂O", "note": "Its own record lists a doubt. In its adsorbed complex a proton is shared or has passed to a base. It's to the lowest product found, which is at another bond or site than the path. The path's own is +0.16 eV in r²SCAN+rVV10. ", "r²SCAN+rVV10": -0.57, "HSE06-D3(BJ)": -0.42, "rev-vdW-DF2": -0.46, "RPBE": -0.15}, {"member": "none", "note": "Its own record lists a doubt. It's to the lowest product found, which is at another bond or site than the path. The path's own is +0.16 eV in r²SCAN+rVV10. ", "r²SCAN+rVV10": -0.57, "HSE06-D3(BJ)": -0.42, "rev-vdW-DF2": -0.46, "RPBE": -0.15}], "agreement": {"margin": 0.03, "all methods but RPBE": {"on_each_member's_sign": {"agree": 2, "disagree": 0}, "on_each_pair's_order": {"agree": 0, "disagree": 0, "too_close_to_tell": 1}}, "all methods": {"on_each_member's_sign": {"agree": 2, "disagree": 0}, "on_each_pair's_order": {"agree": 0, "disagree": 0, "too_close_to_tell": 1}}, "HSE06-D3(BJ) against r²SCAN+rVV10": {"on_each_member's_sign": {"agree": 2, "disagree": 0}, "on_each_pair's_order": {"agree": 0, "disagree": 0, "too_close_to_tell": 1}, "mean_difference": 0.15, "mean_absolute_difference_as_percent_of_the_mean_size": 26.3, "mean_absolute_difference_in_changes_between_members_as_percent_of_their_mean_size": null}, "rev-vdW-DF2 against r²SCAN+rVV10": {"on_each_member's_sign": {"agree": 2, "disagree": 0}, "on_each_pair's_order": {"agree": 0, "disagree": 0, "too_close_to_tell": 1}, "mean_difference": 0.11, "mean_absolute_difference_as_percent_of_the_mean_size": 19.3, "mean_absolute_difference_in_changes_between_members_as_percent_of_their_mean_size": null}, "RPBE against r²SCAN+rVV10": {"on_each_member's_sign": {"agree": 2, "disagree": 0}, "on_each_pair's_order": {"agree": 0, "disagree": 0, "too_close_to_tell": 1}, "mean_difference": 0.42, "mean_absolute_difference_as_percent_of_the_mean_size": 73.7, "mean_absolute_difference_in_changes_between_members_as_percent_of_their_mean_size": null}}}]}